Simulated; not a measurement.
{"formula": "Al2SnS4", "space_group": "Cccm", "property": "Seebeck coefficient against doping and temperature", "of": {"carriers": "electrons"}, "method": {"name": "Boltzmann equation at a constant relaxation time, on HSE06's bands with spin–orbit coupling, as our own script fitted them to its levels and r²SCAN's", "program": "The DFT code and BoltzTraP2 26.3.1", "known_error": "In our only tests with gaps over 1 eV in r²SCAN, on three oxides and TiCoSb, whose gaps reach 2.2 eV, it fell short of all 14 measured coefficients, typically by a third. Our checks add no k-points between the lines that a note describes, so a value can occasionally be off by several times what they show, above all where many bands cross near an edge, as in a supercell."}, "notes": ["Each mass is that of one parabolic band with as many electrons and the same conductivity or Seebeck coefficient.", "The values without an axis are for grains of all orientations side by side.", "While one sign of carrier conducts, the coefficient depends on how the relaxation time changes with energy, and not on its length. The second set of values has scattering in proportion to the density of states, which in doped crystals missed measurements by more, nearly always falling short, and sometimes had the wrong sign.", "Doping only moves the Fermi level in the static crystal's bands, which is crude at 10²¹ per cm³. Phonon drag and polarons are left out, and whether the crystal can be so doped or so heated isn't calculated.", "The remaining notes are on the crystal's structure and ground state.", "The gap in r²SCAN is typically 20 to 30% too narrow, by our tests."], "values": {"net_doping_per_cm3": [1e+18, 1e+19, 1e+20, 1e+21], "seebeck_coefficient_microvolt_per_K": {"300 K": [-489, -293, -116, -55], "600 K": [-591, -394, -209, -100], "900 K": [-670, -472, -282, -137]}, "seebeck_coefficient_with_scattering_by_density_of_states_microvolt_per_K": {"300 K": [-448, -252, -72, 20], "600 K": [-524, -326, -134, -9], "900 K": [-584, -386, -192, -50]}, "seebeck_coefficient_by_axis_microvolt_per_K": {"a": {"300 K": [-523, -326, -145, -88], "600 K": [-649, -452, -267, -139], "900 K": [-732, -534, -341, -171]}, "b": {"300 K": [-491, -295, -120, -59], "600 K": [-598, -401, -216, -96], "900 K": [-673, -476, -285, -130]}, "c": {"300 K": [-483, -286, -106, -24], "600 K": [-569, -371, -183, -85], "900 K": [-645, -447, -258, -131]}}, "conductivity_over_relaxation_time_1e18_per_ohm_m_s": {"300 K": [0.039, 0.39, 3.5, 18], "600 K": [0.03, 0.3, 2.7, 17], "900 K": [0.023, 0.23, 2.1, 16]}, "conductivity_over_relaxation_time_by_axis_1e18_per_ohm_m_s": {"a": {"300 K": [0.0065, 0.067, 0.72, 7.5], "600 K": [0.0072, 0.072, 0.73, 7.4], "900 K": [0.0072, 0.072, 0.73, 7.2]}, "b": {"300 K": [0.062, 0.61, 5.5, 34], "600 K": [0.049, 0.49, 4.5, 30], "900 K": [0.038, 0.38, 3.6, 27]}, "c": {"300 K": [0.049, 0.48, 4.2, 12], "600 K": [0.034, 0.33, 2.9, 13], "900 K": [0.023, 0.22, 2.1, 13]}}, "fermi_level_above_the_conduction_band_bottom_eV": {"300 K": [-0.09, -0.02, 0.06, 0.24], "600 K": [-0.23, -0.11, 0.02, 0.21], "900 K": [-0.42, -0.24, -0.05, 0.18]}, "conductivity_mass_in_electron_masses": {"300 K": [0.72, 0.73, 0.81, 1.6], "600 K": [0.94, 0.95, 1.0, 1.7], "900 K": [1.2, 1.3, 1.3, 1.8]}, "seebeck_mass_in_electron_masses": {"300 K": [0.97, 0.96, 0.93, 1.9], "600 K": [1.1, 1.1, 1.1, 1.8], "900 K": [1.3, 1.3, 1.4, 1.8]}, "highest_power_factor_over_relaxation_time_1e10_W_per_m_K2_s": {"300 K": 5.4, "600 K": 17, "900 K": 29}, "doping_at_that_power_factor_per_cm3": {"300 K": 1e+21, "600 K": 1e+21, "900 K": 1e+21}, "seebeck_coefficient_at_that_power_factor_microvolt_per_K": {"300 K": -55, "600 K": -100, "900 K": -137}, "with_a_coefficient_of_at_least_100_microvolt_per_K": {"highest_power_factor_over_relaxation_time_1e10_W_per_m_K2_s": {"300 K": 5.0}, "doping_at_that_power_factor_per_cm3": {"300 K": 6e+19}, "seebeck_coefficient_at_that_power_factor_microvolt_per_K": {"300 K": -156}}, "gap_of_these_bands_eV": 2.56}, "structure": {"cell": {"a": 5.939, "b": 10.338, "c": 10.358}, "sites": [["Al", "8l", 0.0013, 0.2622, 0], ["Sn", "4a", 0, 0, 0.25], ["S", "8k", 0.25, 0.25, 0.1651], ["S", "8l", 0.2312, 0.9141, 0]], "relaxed_in": "r²SCAN", "starting_structure": "a guess, made by putting other elements into another crystal's structure, and relaxing or resizing it with learned potentials"}, "ground_state": {"method": "r²SCAN", "program": "dft", "energy_above_hull_meV_per_atom": 38, "magnetic_order": "none"}, "notes_on_the_results": {"notes": ["The bands are r²SCAN's, corrected by a fit to HSE06's own levels at 40 k-points. Near the edges the fit misses a point that is left out of it by about 4 meV, on average.", "The bands have a gap of 2.56 eV, against a gap of 2.18 eV in r²SCAN with spin–orbit coupling.", "Within 0.3 eV of their bottom, the conduction bands have minima at the zone-boundary point k = (0, 1, 0) (one valley). Here k is in the reciprocal axes of the conventional cell. Valleys with a barrier of under 15 meV between them count as one. Where two bands cross, the interpolation can make the crossing look like a valley.", "The sums count the calculated bands' states within 1.2 eV of the band edges, with BoltzTraP2's limit on the Fermi function's argument (fd._FD_XMAX) set to 60. For the second set, our script finds the mean squared velocity at each energy in bins of 0.005 meV, on up to eight randomly shifted k-meshes.", "BoltzTraP2 interpolated the bands from 404 k-points that symmetry leaves distinct, and misses further points near the edges by about 1 meV. The crystal's lattice planes lie up to 10.4 Å apart, so each k-point near a band edge was put on a line of 12 across the zone, at right angles to those planes. As a check, the sums were repeated with lines of half as many, and with a Fourier series that is smoother from one line to the next, each time with other random shifts. That changes the given tables of Seebeck coefficients and conductivities by 1% or less, with a coefficient's size taken as at least 86 μV/K and at most 500.", "The highest power factor is sought among the dopings of 10¹⁷ to 10²¹ per cm³ that give the coefficient the carriers' own sign, and leave the Fermi level within 0.5 eV of the gap. At 300, 600 and 900 K it is still rising at one of those limits. At 300 K its coefficient is under 100 μV/K in size, so the carriers' own conduction of heat would leave a poor thermoelectric."]}, "run_times": {"this_property": ["r²SCAN+SOC single point with band energies, 5 runs (14 atoms, 32 k-points): from 8 s (bands at 4 k-points) to 36 s (bands at 102 k-points) on 16 vCPUs (AMD EPYC), summing to 90 s.", "Gaussian-process model of a hybrid's correction to the bands, 3 runs: 1 to 2 s each on 4 vCPUs (AMD EPYC), summing to 4 s.", "HSE06+SOC single point with band energies, 2 runs (14 atoms, 18 k-points, light settings): 82 s (bands at 14 k-points) and 1.8 min (bands at 18 k-points) on 16 vCPUs (AMD EPYC).", "r²SCAN+SOC single point with band energies, 2 runs (14 atoms, 32 k-points): 1.8 min (bands at 133 k-points) and 1.9 min (bands at 132 k-points) on 16 vCPUs (Intel Xeon).", "BoltzTraP2, band interpolation and Boltzmann transport, 3 runs (14 atoms, 9 bands): from 23 s to 35 s (both of those: 404 irreducible k-points) on 4 vCPUs (AMD EPYC), summing to 84 s.", "BoltzTraP2, band interpolation and search for valleys (14 atoms, 9 bands, 145 irreducible k-points): 9 s on 4 vCPUs (AMD EPYC).", "Together these used 2.3 vCPU-hours."]}}